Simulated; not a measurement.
{"material": "Ge/MgS₀.₈₇₅Se₀.₁₂₅ on Ge(110)", "family": "junctions between semiconductors of different families", "design": {"substrate": "Ge", "face": "110", "first": "Ge", "second": "MgS0.875Se0.125"}, "junction": "Ge/MgS₀.₈₇₅Se₀.₁₂₅ on Ge(110)", "substrate": "Ge", "face": "110", "method": "VASP. Each layer is strained to the substrate's lattice and relaxed in r²SCAN+rVV10. Its band edges are HSE06's, plus the shift that spin–orbit coupling gives the valence edge in r²SCAN. A superlattice of the two, relaxed in r²SCAN, lines them up. An alloy's conduction edge is the centre of its lowest unfolded valley. Its valence edge comes from the centre of its cell's three top levels, split again by the standard three-band formula, with its parents' calculated splitting under this strain and the cell's own strength of spin–orbit coupling.", "check_against_measurements": {"summary": "Against 14 measured junctions between families, the barrier for holes missed by 0.38 eV on average and by up to 0.75. Ten have germanium or its tin alloy as one side, six of them from one laboratory, and all ten steps came out too large in size. Only two join a III–V to a II–VI, and both came out about 0.2 eV too small. The other two, with silicon and copper chloride, came out 0.6 eV too small, and silicon-rich layers were left out of these rules after that was seen. Ten were measured on (001), where the offset depends on the interface's make-up, and all were calculated on (110). Barriers for electrons missed by 0.34 on average, their changes were no better than predicting none, and the gaps weren't scored.", "properties": {"barrier for holes": {"bar": "missed, with values 0.38 eV off on average against a bar of 0.34, though its error in a change is 0.17 where predicting no change has 0.49", "least_change_taken_as_resolved": "0.65 eV"}}, "failed": {"barrier for electrons": "an error in a change of 0.34 eV, against a bar of 0.17 and 0.33 for predicting no change"}}, "limits": "The atoms are at rest and the interfaces abrupt. Each layer is taken as coherent and uniform, whether or not it could be grown so. This method's gaps are mostly too small, by up to about 0.3 eV in cubic III–V compounds, 0.5 in cubic II–VI ones and 0.9 in ZnO, so it can close a narrow gap that is really open. Real interfaces between families mix and dope each other, which is left out. Against the centre of the top levels in cells of 256 atoms, in r²SCAN without spin–orbit coupling, an alloy's valence edge was mostly within 0.04 eV, but up to 0.12 too low in alloys of very unlike anions, whose highest, partly localised level lay up to 0.18 above it. The small cell also mixes the valleys, so the conduction edge can lie 0.3 eV above the cell's lowest level, and is then uncertain by about 0.1.", "definition": "A barrier is the step in energy that a carrier meets in passing from the first layer into the second, as the mean of the superlattice's two interfaces. For electrons it is the second layer's conduction edge less the first's, and for holes the first layer's valence edge less the second's.", "barriers_eV": {"HSE06": {"electrons": 0.473, "holes": 3.009}, "HSE06 with spin–orbit coupling": {"electrons": 0.473, "holes": 3.046}}, "alignment_as_calculated": "of type I, with both carriers in the first layer, though its smaller barrier is near enough to zero for the method's error to change the type", "first_layer": {"material": "Ge", "cell": "four atoms", "unstrained_a_by_Vegards_law_A": 5.65, "mean_strain_in_plane_percent": 0.0, "strain_along_growth_axis_percent": -0.0, "mean_tensile_stress_in_plane_GPa": -0.1, "mean_bond_lengths_A": {"Ge–Ge": 2.447}, "band_gap_eV": {"HSE06": 0.812, "HSE06 with spin–orbit coupling": 0.716}, "HSE06_valleys_above_conduction_edge_eV": {"L": [-0.0, -0.0, 0.0, 0.0], "Γ": [0.09], "Δ": [0.24, 0.24, 0.24], "X": [0.44, 0.44, 0.44]}, "r2SCAN_splitting_of_top_two_valence_bands_eV": 0.0, "structure_before_relaxing": {"cell_A": [[3.995, 0.0, 0.0], [0.0, 5.65, 0.0], [0.0, 0.0, 3.995]], "symbols": ["Ge", "Ge", "Ge", "Ge"], "positions_A": [[0.0, 0.0, 0.999], [0.0, 1.412, 2.996], [1.998, 2.825, 2.996], [1.998, 4.238, 0.999]]}, "structure_after_relaxing": {"cell_A": [[3.995, 0.0, 0.0], [0.0, 5.65, 0.0], [0.0, 0.0, 3.995]], "symbols": ["Ge", "Ge", "Ge", "Ge"], "positions_A": [[0.0, 0.0, 0.999], [0.0, 1.412, 2.996], [1.998, 2.825, 2.996], [1.998, 4.238, 0.999]]}}, "second_layer": {"material": "MgS0.875Se0.125", "cell": "one special quasirandom structure of 32 atoms", "unstrained_a_by_Vegards_law_A": 5.683, "mean_strain_in_plane_percent": -0.58, "strain_along_growth_axis_percent": 0.54, "mean_tensile_stress_in_plane_GPa": -0.6, "mean_bond_lengths_A": {"Mg–S": 2.445, "Mg–Se": 2.535}, "band_gap_eV": {"HSE06": 4.293, "HSE06 with spin–orbit coupling": 4.235}, "HSE06_valleys_above_conduction_edge_eV": {"Γ": [0.0], "X": [0.32, 0.33, 0.31], "Δ": [0.52, 0.53, 0.51], "L": [1.73, 1.73, 1.67, 1.68]}, "splitting_of_top_two_valence_bands_from_its_parents_under_this_strain_eV": 0.041, "small_cells_own_highest_level_above_the_valence_edge_eV": 0.018, "structure_before_relaxing": {"cell_A": [[7.99, 0.0, 0.0], [0.0, 11.3, 0.0], [0.0, 0.0, 8.065]], "symbols": ["Mg", "S", "Mg", "S", "Mg", "S", "Mg", "S", "Mg", "S", "Mg", "S", "Mg", "S", "Mg", "S", "Mg", "S", "Mg", "S", "Mg", "Se", "Mg", "S", "Mg", "S", "Mg", "S", "Mg", "S", "Mg", "Se"], "positions_A": [[0.0, 0.0, 1.008], [0.0, 1.412, 3.024], [1.998, 2.825, 3.024], [1.998, 4.238, 1.008], [0.0, 0.0, 5.041], [0.0, 1.412, 7.057], [1.998, 2.825, 7.057], [1.998, 4.238, 5.041], [0.0, 5.65, 1.008], [0.0, 7.062, 3.024], [1.998, 8.475, 3.024], [1.998, 9.888, 1.008], [0.0, 5.65, 5.041], [0.0, 7.062, 7.057], [1.998, 8.475, 7.057], [1.998, 9.888, 5.041], [3.995, 0.0, 1.008], [3.995, 1.412, 3.024], [5.993, 2.825, 3.024], [5.993, 4.238, 1.008], [3.995, 0.0, 5.041], [3.995, 1.412, 7.057], [5.993, 2.825, 7.057], [5.993, 4.238, 5.041], [3.995, 5.65, 1.008], [3.995, 7.062, 3.024], [5.993, 8.475, 3.024], [5.993, 9.888, 1.008], [3.995, 5.65, 5.041], [3.995, 7.062, 7.057], [5.993, 8.475, 7.057], [5.993, 9.888, 5.041]]}, "structure_after_relaxing": {"cell_A": [[7.99, 0.0, 0.0], [0.0, 11.3, 0.0], [0.0, 0.0, 8.08]], "symbols": ["Mg", "S", "Mg", "S", "Mg", "S", "Mg", "S", "Mg", "S", "Mg", "S", "Mg", "S", "Mg", "S", "Mg", "S", "Mg", "S", "Mg", "Se", "Mg", "S", "Mg", "S", "Mg", "S", "Mg", "S", "Mg", "Se"], "positions_A": [[0.003, 0.028, 0.986], [0.007, 1.429, 3.009], [1.996, 2.852, 3.054], [1.99, 4.239, 1.041], [0.057, 0.041, 5.024], [0.006, 1.429, 7.051], [1.939, 2.909, 7.088], [1.991, 4.268, 5.052], [0.003, 5.635, 1.032], [0.014, 7.038, 3.016], [1.995, 8.459, 3.008], [1.986, 9.881, 1.018], [0.001, 5.683, 5.042], [0.014, 7.028, 7.098], [1.994, 8.476, 7.091], [1.981, 9.836, 5.04], [3.997, -0.028, 1.092], [3.986, 1.43, 3.05], [5.993, 2.839, 3.042], [6.0, 4.235, 1.022], [3.936, -0.018, 5.014], [3.99, 1.429, 7.092], [6.052, 2.903, 7.049], [5.999, 4.274, 5.029], [3.992, 5.625, 0.989], [3.981, 7.032, 2.991], [5.996, 8.403, 2.95], [6.008, 9.881, 1.017], [3.994, 5.678, 5.029], [3.979, 7.036, 7.074], [5.993, 8.414, 7.15], [6.007, 9.835, 5.042]]}}, "superlattice_before_relaxing": {"cell_A": [[7.99, 0.0, 0.0], [0.0, 11.3, 0.0], [0.0, 0.0, 32.141]], "symbols": ["Ge", "Ge", "Ge", "Ge", "Ge", "Ge", "Ge", "Ge", "Ge", "Ge", "Ge", "Ge", "Ge", "Ge", "Ge", "Ge", "Ge", "Ge", "Ge", "Ge", "Ge", "Ge", "Ge", "Ge", "Ge", "Ge", "Ge", "Ge", "Ge", "Ge", "Ge", "Ge", "Ge", "Ge", "Ge", "Ge", "Ge", "Ge", "Ge", "Ge", "Ge", "Ge", "Ge", "Ge", "Ge", "Ge", "Ge", "Ge", "Ge", "Ge", "Ge", "Ge", "Ge", "Ge", "Ge", "Ge", "Ge", "Ge", "Ge", "Ge", "Ge", "Ge", "Ge", "Ge", "Mg", "S", "Mg", "S", "Mg", "S", "Mg", "S", "Mg", "S", "Mg", "S", "Mg", "S", "Mg", "S", "Mg", "S", "Mg", "S", "Mg", "Se", "Mg", "S", "Mg", "S", "Mg", "S", "Mg", "S", "Mg", "Se", "Mg", "S", "Mg", "S", "Mg", "S", "Mg", "S", "Mg", "S", "Mg", "S", "Mg", "S", "Mg", "S", "Mg", "S", "Mg", "S", "Mg", "Se", "Mg", "S", "Mg", "S", "Mg", "S", "Mg", "S", "Mg", "Se"], "positions_A": [[7.99, 0.0, 0.999], [7.99, 1.412, 2.996], [1.998, 2.825, 2.996], [1.998, 4.238, 0.999], [7.99, 0.0, 4.994], [7.99, 1.412, 6.992], [1.998, 2.825, 6.992], [1.998, 4.238, 4.994], [7.99, 0.0, 8.989], [7.99, 1.412, 10.987], [1.998, 2.825, 10.987], [1.998, 4.238, 8.989], [7.99, 0.0, 12.984], [7.99, 1.412, 14.982], [1.998, 2.825, 14.982], [1.998, 4.238, 12.984], [7.99, 5.65, 0.999], [7.99, 7.062, 2.996], [1.998, 8.475, 2.996], [1.998, 9.888, 0.999], [7.99, 5.65, 4.994], [7.99, 7.062, 6.992], [1.998, 8.475, 6.992], [1.998, 9.888, 4.994], [7.99, 5.65, 8.989], [7.99, 7.062, 10.987], [1.998, 8.475, 10.987], [1.998, 9.888, 8.989], [7.99, 5.65, 12.984], [7.99, 7.062, 14.982], [1.998, 8.475, 14.982], [1.998, 9.888, 12.984], [3.995, 0.0, 0.999], [3.995, 1.412, 2.996], [5.993, 2.825, 2.996], [5.993, 4.238, 0.999], [3.995, 0.0, 4.994], [3.995, 1.412, 6.992], [5.993, 2.825, 6.992], [5.993, 4.238, 4.994], [3.995, 0.0, 8.989], [3.995, 1.412, 10.987], [5.993, 2.825, 10.987], [5.993, 4.238, 8.989], [3.995, 0.0, 12.984], [3.995, 1.412, 14.982], [5.993, 2.825, 14.982], [5.993, 4.238, 12.984], [3.995, 5.65, 0.999], [3.995, 7.062, 2.996], [5.993, 8.475, 2.996], [5.993, 9.888, 0.999], [3.995, 5.65, 4.994], [3.995, 7.062, 6.992], [5.993, 8.475, 6.992], [5.993, 9.888, 4.994], [3.995, 5.65, 8.989], [3.995, 7.062, 10.987], [5.993, 8.475, 10.987], [5.993, 9.888, 8.989], [3.995, 5.65, 12.984], [3.995, 7.062, 14.982], [5.993, 8.475, 14.982], [5.993, 9.888, 12.984], [0.003, 0.028, 16.967], [0.007, 1.429, 18.989], [1.996, 2.852, 19.034], [1.99, 4.239, 17.022], [0.057, 0.041, 21.005], [0.006, 1.429, 23.031], [1.939, 2.909, 23.069], [1.991, 4.268, 21.032], [0.003, 5.635, 17.013], [0.014, 7.038, 18.997], [1.995, 8.459, 18.989], [1.986, 9.881, 16.999], [0.001, 5.683, 21.023], [0.014, 7.028, 23.078], [1.994, 8.476, 23.072], [1.981, 9.836, 21.02], [3.997, 11.272, 17.073], [3.986, 1.43, 19.03], [5.993, 2.839, 19.023], [6.0, 4.235, 17.002], [3.936, 11.282, 20.995], [3.99, 1.429, 23.073], [6.052, 2.903, 23.03], [5.999, 4.274, 21.009], [3.992, 5.625, 16.969], [3.981, 7.032, 18.971], [5.996, 8.403, 18.931], [6.008, 9.881, 16.998], [3.994, 5.678, 21.01], [3.979, 7.036, 23.055], [5.993, 8.414, 23.13], [6.007, 9.835, 21.023], [0.003, 0.028, 25.047], [0.007, 1.429, 27.07], [1.996, 2.852, 27.114], [1.99, 4.239, 25.102], [0.057, 0.041, 29.085], [0.006, 1.429, 31.111], [1.939, 2.909, 31.149], [1.991, 4.268, 29.113], [0.003, 5.635, 25.093], [0.014, 7.038, 27.077], [1.995, 8.459, 27.069], [1.986, 9.881, 25.079], [0.001, 5.683, 29.103], [0.014, 7.028, 31.158], [1.994, 8.476, 31.152], [1.981, 9.836, 29.101], [3.997, 11.272, 25.153], [3.986, 1.43, 27.11], [5.993, 2.839, 27.103], [6.0, 4.235, 25.082], [3.936, 11.282, 29.075], [3.99, 1.429, 31.153], [6.052, 2.903, 31.11], [5.999, 4.274, 29.089], [3.992, 5.625, 25.049], [3.981, 7.032, 27.052], [5.996, 8.403, 27.011], [6.008, 9.881, 25.078], [3.994, 5.678, 29.09], [3.979, 7.036, 31.135], [5.993, 8.414, 31.21], [6.007, 9.835, 29.103]]}, "superlattice_after_relaxing": {"cell_A": [[7.99, 0.0, 0.0], [0.0, 11.3, 0.0], [0.0, 0.0, 32.141]], "symbols": ["Ge", "Ge", "Ge", "Ge", "Ge", "Ge", "Ge", "Ge", "Ge", "Ge", "Ge", "Ge", "Ge", "Ge", "Ge", "Ge", "Ge", "Ge", "Ge", "Ge", "Ge", "Ge", "Ge", "Ge", "Ge", "Ge", "Ge", "Ge", "Ge", "Ge", "Ge", "Ge", "Ge", "Ge", "Ge", "Ge", "Ge", "Ge", "Ge", "Ge", "Ge", "Ge", "Ge", "Ge", "Ge", "Ge", "Ge", "Ge", "Ge", "Ge", "Ge", "Ge", "Ge", "Ge", "Ge", "Ge", "Ge", "Ge", "Ge", "Ge", "Ge", "Ge", "Ge", "Ge", "Mg", "S", "Mg", "S", "Mg", "S", "Mg", "S", "Mg", "S", "Mg", "S", "Mg", "S", "Mg", "S", "Mg", "S", "Mg", "S", "Mg", "Se", "Mg", "S", "Mg", "S", "Mg", "S", "Mg", "S", "Mg", "Se", "Mg", "S", "Mg", "S", "Mg", "S", "Mg", "S", "Mg", "S", "Mg", "S", "Mg", "S", "Mg", "S", "Mg", "S", "Mg", "S", "Mg", "Se", "Mg", "S", "Mg", "S", "Mg", "S", "Mg", "S", "Mg", "Se"], "positions_A": [[7.992, 0.096, 1.106], [7.989, 1.695, 2.978], [1.997, 3.104, 3.016], [1.985, 4.367, 0.931], [7.99, 0.264, 4.98], [7.991, 1.683, 6.982], [1.998, 3.096, 7.023], [1.999, 4.497, 5.021], [7.991, 0.27, 8.982], [7.991, 1.676, 10.982], [1.998, 3.089, 11.021], [1.997, 4.508, 9.021], [7.991, 0.285, 12.988], [7.99, 1.52, 15.091], [1.997, 2.913, 14.88], [1.998, 4.521, 13.018], [7.992, 5.767, 1.133], [7.988, 7.357, 3.003], [1.994, 8.76, 3.019], [1.994, 9.991, 0.913], [7.99, 5.907, 4.984], [7.991, 7.33, 6.983], [1.997, 8.744, 7.02], [2.0, 10.154, 5.023], [7.991, 5.92, 8.984], [7.991, 7.325, 10.982], [1.998, 8.737, 11.025], [1.998, 10.156, 9.022], [7.992, 5.935, 12.987], [7.987, 7.181, 15.084], [1.998, 8.573, 14.894], [1.998, 10.172, 13.022], [3.992, 0.068, 1.161], [3.996, 1.693, 2.998], [5.992, 3.109, 3.006], [6.003, 4.368, 0.913], [3.995, 0.269, 4.997], [3.995, 1.684, 6.994], [5.993, 3.095, 7.021], [5.991, 4.497, 5.017], [3.996, 0.268, 8.987], [3.995, 1.677, 10.982], [5.993, 3.089, 11.024], [5.994, 4.508, 9.021], [3.996, 0.285, 12.983], [3.997, 1.524, 15.08], [5.994, 2.918, 14.889], [5.994, 4.523, 13.022], [3.992, 5.746, 1.108], [3.996, 7.351, 2.979], [5.994, 8.766, 3.034], [5.995, 9.994, 0.93], [3.995, 5.913, 4.975], [3.995, 7.331, 6.98], [5.993, 8.743, 7.026], [5.99, 10.155, 5.035], [3.995, 5.92, 8.981], [3.996, 7.324, 10.981], [5.994, 8.736, 11.021], [5.994, 10.156, 9.023], [3.995, 5.935, 12.989], [4.0, 7.181, 15.087], [5.994, 8.577, 14.875], [5.994, 10.175, 13.01], [0.004, -0.162, 17.076], [0.012, 1.202, 19.101], [1.997, 2.599, 19.007], [2.0, 4.043, 16.999], [0.06, -0.2, 21.082], [0.008, 1.175, 23.089], [1.94, 2.647, 23.029], [1.988, 4.011, 21.008], [0.003, 5.465, 17.033], [0.015, 6.795, 19.066], [1.994, 8.202, 19.001], [1.998, 9.697, 17.026], [-0.001, 5.421, 21.063], [0.013, 6.797, 23.075], [1.999, 8.224, 23.029], [1.982, 9.606, 21.007], [3.993, 11.137, 17.048], [3.985, 1.204, 19.066], [5.995, 2.576, 19.024], [5.992, 4.039, 17.019], [3.936, 11.043, 20.996], [3.989, 1.173, 23.074], [6.052, 2.635, 23.028], [6.003, 4.009, 21.012], [3.993, 5.471, 17.044], [3.98, 6.795, 19.087], [5.994, 8.14, 18.908], [5.993, 9.702, 16.995], [3.996, 5.399, 21.079], [3.983, 6.794, 23.079], [5.992, 8.175, 23.074], [6.009, 9.605, 20.979], [0.002, -0.25, 25.078], [0.007, 1.175, 27.072], [1.993, 2.589, 27.018], [1.988, 4.003, 25.041], [0.057, -0.205, 29.092], [0.008, 1.228, 31.109], [1.923, 2.748, 31.056], [1.985, 4.024, 28.987], [0.007, 5.403, 25.074], [0.012, 6.79, 27.069], [1.991, 8.202, 27.019], [1.985, 9.617, 25.038], [-0.001, 5.422, 29.089], [0.015, 6.856, 31.121], [1.998, 8.317, 31.06], [1.983, 9.62, 28.993], [3.994, 10.995, 25.13], [3.987, 1.183, 27.068], [5.997, 2.577, 27.023], [6.002, 4.005, 25.042], [3.936, 11.043, 29.03], [3.986, 1.261, 31.096], [6.066, 2.73, 31.043], [6.003, 4.025, 28.984], [3.989, 5.387, 25.07], [3.981, 6.786, 27.07], [5.996, 8.149, 26.966], [6.006, 9.618, 25.035], [3.994, 5.397, 29.091], [3.978, 6.85, 31.108], [5.989, 8.251, 31.148], [6.005, 9.615, 29.012]]}, "run_times": ["r²SCAN+rVV10 relaxation of a strained layer in VASP, 2 runs (4 to 32 atoms): 65 to 5,594 s each on 16 vCPUs (AMD EPYC, Intel Xeon).", "r²SCAN and HSE06 levels of a strained layer in VASP, 2 runs (4 to 32 atoms): 246 to 759 s each on 16 vCPUs (AMD EPYC, Intel Xeon).", "r²SCAN levels of a strained layer, without and with spin–orbit coupling, in VASP, 2 runs (4 to 32 atoms): 62 to 748 s each on 16 vCPUs (AMD EPYC, Intel Xeon).", "r²SCAN relaxation of the superlattice in VASP (128 atoms): 3,332 s on 60 vCPUs (AMD EPYC)."]}